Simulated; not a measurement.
{"compound": "Er(C11H24N3)(C5H5)2", "formula": "C21H34ErN3", "g_per_mol": 495.8, "ligands_with_charges_guessed_from_their_bond_lengths": {"C11H24N3": "CC(C)[N-]C(=NC(C)(C)C)NC(C)C, bound by 2 N", "C5H5": "c1cc[cH-]c1, bound by 5 C"}, "crystal": "The start is a measured structure (at 293 K, 2004, doi:10.1021/om049866u; COD 4063069). As it's used here, it's in Pbca and is made of molecules, with 8 C21H34ErN3 in a primitive cell.", "method": "Plane-wave PAW DFT in VASP 6.6.1, at 520 eV, without spin–orbit coupling. rev-vdW-DF2 relaxed the crystal, with its cell and in its starting symmetry unless a mode at Γ proved clearly unstable, and the free molecule. r²SCAN-D4, r²SCAN+rVV10 and, in all but the dearest crystals, PBE0-D4 are single points on those structures. The compound is taken to stay this crystal and to evaporate whole: melting, other crystal forms, the loss of a ligand and decomposition weren't calculated, so a value doesn't show that it can be sublimed. Each molecule is in a cube that keeps it over 9 Å from its images, with a dipole correction. The crystal's k-mesh is 2×1×1 for its energies, in a primitive cell of 10.9×14.9×25.9 Å, and repeats over at least 10.5 Å for its relaxation. PBE0's exact exchange is cut off at 7 Å in both phases. No larger or smaller molecule was tried in the vapour. Its vibrations weren't calculated, so it has no vapour pressure, and the crystal's stability is untested.", "known_errors": ["In a check against measurements, rev-vdW-DF2 met our marks for enthalpies and temperatures, but missed our mark for changes between like compounds. They're mostly halides, carbonyls, cyclopentadienyls and β-diketonates, with no amide or alkoxide. Some vibrations, single points and gases' shapes were redone after its first scores.", "On 69 measured crystals the enthalpy's mean error was 13% in rev-vdW-DF2, 13% in r²SCAN-D4, 19% in r²SCAN+rVV10 and 11% in PBE0-D4, with biases of +8%, +3%, +17% and +3%. Part of that is the measurements', as two of one compound differ by 13% on average, in the 39 that have several. In rev-vdW-DF2 the change between 92 like pairs was off by 14 kJ/mol (81% of its mean size), with the right sign in 40 of the 53 changes of 10 kJ/mol or more.", "On 29, the kelvins at which a measured pressure is reached were off by 8%, 12%, 8% and 12%, in that order of methods, and the pressures by a mean 1.0, 1.6, 1.0 and 1.7 powers of ten. For the 16 metal-organics, hypothetical packings included, log10 of the calculated pressure over the measured one averaged +1.2, +1.9, +0.1 and +2.4, and 9 M(acac)3's entropies of sublimation were 12 to 20% too high, which r²SCAN+rVV10's high enthalpies offset.", "Hypothetical packings were off by 24% in 25 enthalpies and 15% in 6 temperatures, in rev-vdW-DF2. The worst temperature, ZrBr4's, was off by -44%.", "A second DFT program, our DFT code, repeated 44 early crystals' static energies on the same structures. It differed by a mean 1.5% in r²SCAN+rVV10, but was always lower in rev-vdW-DF2: by 4 to 7% for compounds with carbon, and by up to 18% for halides.", "In small crystals, 680 eV (six tested) or finer grids (five) moved the static energies by 0.6% at most. Another 3 Å on the least vacuum and the mesh's least repeat (eleven) moved them by up to 0.3%, or 2% in SbI3. A larger cell for the vibrations moved six crystals' entropies by up to 1.6%, and their lowest optical modes by up to 7%, but in 39 whose first cell had forces of over 0.04 eV/Å it moved the entropy by up to 6%, and in 17 of those a low mode by 10 to 58%. ", "For a random 30 early molecules of over 35 atoms, a longer search of the gas's shapes, from another seed, gained at most 0.6 kJ/mol (0.3% of the static energy). "], "spin": {"net_unpaired_electrons": "0", "about": "No other spin of the crystal's own molecule was calculated. The 4f shell of Er is held in the core, and isn't counted."}, "sublimation": [{"change": "Er(C11H24N3)(C5H5)2, crystal → Er(C11H24N3)(C5H5)2, gas", "static_energy_kJ_per_mol": {"rev-vdW-DF2": 139.1, "r²SCAN-D4": 120.1, "r²SCAN+rVV10": 143.1, "PBE0-D4": 114.8, "range": "28.3 kJ/mol, 22% of their mean size"}, "enthalpy_at_298_K_kJ_per_mol_guessed_as_2RT_less": {"rev-vdW-DF2": 134.1, "r²SCAN-D4": 115.1, "r²SCAN+rVV10": 138.2, "PBE0-D4": 109.9, "range": "28.3 kJ/mol, 23% of their mean size"}}], "parts_of_the_first_static_energy_kJ_per_mol": {"parting_the_rigid_molecules_in_rev-vdW-DF2": 143.4, "their_relaxing_in_the_gas_in_rev-vdW-DF2": -4.4, "the_D4_term_of_r²SCAN-D4": 79.1, "the_D4_term_of_PBE0-D4": 125.6}, "in_rev-vdW-DF2": {"mean_bonds_Å": {"measured": {"Er–N": 2.253, "Er–C": 2.609}, "relaxed_crystal": {"Er–N": 2.275, "Er–C": 2.646}, "gas": {"Er–N": 2.292, "Er–C": 2.641}}, "crystal": {"density_g_per_cm3": 1.574, "short_contacts_between_molecules_Å": {"C···H": 2.68, "H···H": 2.14, "C···C": 3.49}, "space_group": "Pbca", "hall_symbol": "-P 2ac 2ab", "cell_Å_and_degrees": [10.858, 14.86, 25.928, 90.0, 90.0, 90.0], "fractional_sites": "Er 0.8877 0.8608 0.6429; N 0.1943 0.9797 0.5803; N 0.0369 0.8648 0.5811; N 0.0280 0.9742 0.6413; C 0.3338 0.8534 0.6049; C 0.4121 0.9957 0.5628; C 0.0557 0.8846 0.4859; C 0.9844 0.7395 0.5260; C 0.1968 0.0301 0.7000; C 0.0667 0.1395 0.6488; C 0.9737 0.0498 0.7193; C 0.3062 0.9284 0.5662; C 0.0683 0.8217 0.5325; C 0.0692 0.0469 0.6755; C 0.0892 0.9399 0.6005; C 0.7425 0.9156 0.5677; C 0.7375 0.9850 0.6051; C 0.6853 0.8378 0.5891; C 0.6771 0.9505 0.6496; C 0.6439 0.8598 0.6395; C 0.8286 0.7285 0.7071; C 0.8932 0.7930 0.7372; C 0.9128 0.6906 0.6712; C 0.0181 0.7939 0.7204; C 0.0301 0.7307 0.6797; H 0.2162 0.0376 0.5991; H 0.2532 0.8094 0.6104; H 0.3591 0.8823 0.6426; H 0.4117 0.8123 0.5916; H 0.4983 0.9619 0.5518; H 0.3921 0.0485 0.5342; H 0.4282 0.0276 0.6007; H 0.1127 0.9453 0.4902; H 0.0836 0.8498 0.4503; H 0.9594 0.9064 0.4811; H 0.8874 0.7610 0.5221; H 0.9915 0.6944 0.5596; H 0.0095 0.7009 0.4913; H 0.2134 0.0801 0.7306; H 0.2738 0.0354 0.6725; H 0.2002 0.9623 0.7173; H 0.1303 0.1446 0.6158; H 0.0916 0.1926 0.6766; H 0.9733 0.1534 0.6342; H 0.8807 0.0593 0.7031; H 0.9923 0.1053 0.7463; H 0.9745 0.9862 0.7414; H 0.2927 0.8986 0.5275; H 0.1645 0.7959 0.5334; H 0.7840 0.9206 0.5296; H 0.7756 0.0524 0.6007; H 0.6749 0.7728 0.5701; H 0.6574 0.9877 0.6850; H 0.5950 0.8152 0.6657; H 0.7314 0.7115 0.7110; H 0.8542 0.8337 0.7682; H 0.8919 0.6387 0.6428; H 0.0917 0.8356 0.7359; H 0.1143 0.7158 0.6585"}, "gas": {"Er(C11H24N3)(C5H5)2": {"search": "The learned potential OrbMol-v2 relaxed 32 shaken starts, with any groups turned, and no other isomer tried. DFT relaxed the shape that it has in the crystal's start, and the potential's lowest. They ended within 0.3 kJ/mol. One ring was then turned halfway to its next atom and it was relaxed again, which gained under 0.3 kJ/mol, if anything.", "ligand_atoms_at_bonding_distance": "Er has 10 C and 2 N", "dipole_D": 4.1, "structure_Å": "Er 0.600 -0.548 -0.610; N -2.015 1.728 1.606; N -0.113 1.502 0.136; N -1.090 -0.377 0.924; C -0.461 2.865 3.195; C -2.955 3.298 3.191; C -1.272 3.277 -1.169; C 1.245 3.091 -1.083; C -1.713 -0.928 3.302; C -3.389 -1.217 1.408; C -1.376 -2.667 1.568; C -1.728 2.972 2.342; C -0.061 2.888 -0.310; C -1.895 -1.236 1.799; C -1.078 0.974 0.912; C -1.256 -0.414 -2.502; C -1.090 -1.794 -2.221; C -0.059 0.053 -3.105; C 0.210 -2.179 -2.642; C 0.848 -1.035 -3.191; C 2.977 -1.700 -0.616; C 2.299 -2.217 0.517; C 3.214 -0.319 -0.394; C 2.133 -1.156 1.451; C 2.700 0.014 0.889; H -2.697 1.151 2.088; H 0.401 2.561 2.582; H -0.594 2.115 3.992; H -0.230 3.833 3.666; H -2.810 4.248 3.725; H -3.856 3.387 2.565; H -3.129 2.512 3.946; H -2.215 3.110 -0.628; H -1.219 4.339 -1.459; H -1.296 2.669 -2.087; H 1.281 2.432 -1.966; H 2.113 2.859 -0.447; H 1.337 4.131 -1.431; H -2.173 -1.725 3.908; H -2.168 0.022 3.617; H -0.640 -0.883 3.548; H -3.868 -0.237 1.561; H -3.954 -1.954 2.002; H -3.497 -1.470 0.342; H -1.449 -2.934 0.501; H -1.964 -3.398 2.145; H -0.323 -2.749 1.876; H -1.602 3.793 1.615; H -0.015 3.580 0.554; H -2.139 0.182 -2.280; H -1.838 -2.445 -1.772; H 0.124 1.066 -3.462; H 0.638 -3.178 -2.570; H 1.851 -1.001 -3.614; H 3.258 -2.263 -1.504; H 1.984 -3.251 0.655; H 3.720 0.362 -1.079; H 1.659 -1.227 2.428; H 2.724 0.997 1.355"}}}, "run_times": ["r²SCAN single point on a molecule, to choose its spin, in VASP (59 atoms): 97 s on 16 vCPUs (AMD EPYC).", "rev-vdW-DF2 relaxation of a crystal and its cell in VASP, 2 runs (472 atoms): 4,903 to 11,056 s each on 32 vCPUs (AMD EPYC).", "single points on a crystal, up to r²SCAN+rVV10, in VASP (472 atoms): 5,321 s on 32 vCPUs (AMD EPYC).", "single points on a crystal, up to PBE0, in VASP (472 atoms): 13,500 s on 32 vCPUs (AMD EPYC).", "rev-vdW-DF2 single point on a molecule in its crystal's shape, in VASP (59 atoms): 163 s on 16 vCPUs (Intel Xeon).", "a search of a molecule's shapes, with the learned potential OrbMol-v2 (59 atoms): 316 s on 8 vCPUs (Intel Xeon).", "rev-vdW-DF2 relaxation of a molecule in VASP, 3 runs (59 atoms): 1,115 to 3,673 s each on 16 vCPUs (AMD EPYC, Intel Xeon).", "single points on a molecule, up to r²SCAN+rVV10, in VASP (59 atoms): 784 s on 16 vCPUs (AMD EPYC).", "single points on a molecule, up to PBE0, in VASP (59 atoms): 246 s on 16 vCPUs (AMD EPYC)."]}